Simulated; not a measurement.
{"formula": "Sn2TeS3", "space_group": "C2/m", "property": "point defect", "of": {"defect": "F on S's site", "site": ["S", "8j", 0.2196, 0.2469, 0.6673]}, "method": {"name": "r²SCAN+rVV10 supercell at one k-point, searched from several starting structures in PBEsol, corrected for its size, and set against HSE06's band edges", "program": "VASP 6.6.1, with our DFT code for the band edges and the permittivity, and pydefect 0.10.1 for the correction"}, "notes": ["Charges from +1 to −1 were calculated, in a supercell of 48 atoms whose images lie 11.8 Å apart. There, at one mean-value k-point, away from Γ, VASP relaxed 13 defect structures with PBEsol, and then, with r²SCAN+rVV10, the best at each charge that the defect held. A relaxation stops, often at its first step in the second functional, once it is predicted to gain under 4 meV more in the first or 8 meV in the second, and that gain is counted. One that runs out of steps may have up to 50 meV left. The size correction (after Kumagai and Oba) uses a static permittivity of 8 to 20 by axis. Of three sites it is on the one that is lowest at a charge of +1, by 0.00 and 0.05 eV in PBEsol. Its other charges were started only there, and on another site its levels may differ.", "Only the nearest neighbours are listed, so longer bonds may be left out.", "The remaining notes are on the crystal's structure and ground state.", "Without spin–orbit coupling, a narrow gap in r²SCAN+rVV10 of a compound of Sb, Te, Hg or Tl can be too wide as well as too narrow."], "caution": "Some of these results are doubtful; see the notes after them.", "structure": {"cell": {"a": 12.514, "b": 7.539, "c": 9.026, "beta": 133.59}, "sites": [["Sn", "4g", 0, 0.2456, 0], ["Sn", "4i", 0.2509, 0, 0.4963], ["Te", "4i", 0.4339, 0, 0.1658], ["S", "4i", 0.0287, 0, 0.8306], ["S", "8j", 0.2196, 0.2469, 0.6673]], "relaxed_in": "r²SCAN+rVV10", "starting_structure": "a calculated one from the Open Quantum Materials Database"}, "values": {"host_band_gap_eV": 1.06, "stable_charges": [1, 0], "further_charges_may_be_stable": true, "transition_levels": [{"charges": "+1/0", "above_valence_band_eV": null, "below_conduction_band_eV": null}], "formation_energy_with_fermi_level_at_valence_band_top_eV": {"+1": -0.48, "0": null}, "formation_energy_with_fermi_level_in_mid_gap_eV": 0.05, "growth_for_these_energies": {"favours_the_defect": "most", "chemical_potentials_from_elements_at_0_K_eV": {"F": -3.38, "S": -0.49}, "in_equilibrium_with": ["the phases into which the crystal would decompose, in its place", "elemental Te", "solid SnS₂ from the Materials Project", "solid Sn₃Te₄ from Alexandria", "solid Sn₃F₈ from the Materials Project"]}}, "ground_state": {"method": "r²SCAN+rVV10", "program": "our DFT code", "energy_above_hull_meV_per_atom": 40, "magnetic_order": "none"}, "notes_on_the_results": {"notes": ["Aligned by the mean electrostatic potential, HSE06's valence-band top lies 0.23 eV below r²SCAN+rVV10's, and its conduction-band bottom 0.15 eV above r²SCAN+rVV10's, whose gap is 0.67 eV with the supercell's settings. These values leave out spin–orbit coupling, which hardly changes the ground state's gap. Unless it is said below, a deep level stays put while those edges move, so its depth changes by that edge's shift.", "The level (+1/0) isn't settled: at a charge of 0, not every starting structure settled in the search for a distortion that traps its electron. It isn't known whether the defect can turn negative.", "At a charge of +1, it has 2 Sn at 2.22 to 2.25 Å, where S had 3 Sn at 2.60 Å (of which 1 Sn is now 3.09 Å away), and lies 0.7 Å off the site.", "These energies put the crystal 40 meV per atom above its competing phases of other formulas, so it is taken as level with them, which narrows the chemical potentials' range or fixes them.", "At a charge of −1 the extra electrons spread widely from each of the search's usual starting structures that settled in PBEsol, whose conduction band lies too low. So four distorted starting structures were relaxed again at a k-point where that band lies 0.64 eV higher. None gave a settled structure with those electrons localised in the gap. A DX centre isn't ruled out.", "These further numbers aren't settled. A state at a charge of −1 isn't counted, since some of the charge is in a band. If it is counted, then by r²SCAN+rVV10's own states, at +1 and −1, (+1/−1) lies 0.09 eV below the conduction-band bottom. A carrier in a wide orbital is counted from its band edge there, and moves with it from r²SCAN to HSE06. The energy of so spread an electron depends on the cell. At its one k-point, the perfect crystal's lowest empty level lies 0.01 eV above the conduction-band bottom. With a calculated band mass of 0.44 free-electron masses, a hydrogen-like model would bind the electron at a charge of 0 by roughly 0.028 eV.", "These numbers aren't settled, and are only for information. With the Fermi level at the valence-band top, the formation energy came out at 0.55 eV or less at a charge of 0. A bound isn't a run's energy, but that of the next charge with a weakly bound carrier added.", "F₂ is taken as no richer than at 1000 K and 1 bar, and all else is at 0 K. With the Fermi level less than 0.48 eV above the valence-band top its energy is below zero, so it would form until it had pushed the Fermi level back.", "The remaining notes are on the crystal's structure and ground state.", "The crystal's relaxation moved far from the starting structure.", "The crystal's relaxation began in space group P-1 with 12 atoms in the primitive cell, and ended within 0.03 Å of the higher symmetry of space group C2/m."], "on_the_method": {"known_error": "Twenty donors' levels were 0.15 eV from measured ones on average, but the seven deeper than 0.1 eV were 0.4 off and the worst 1.4; formation energies were 0.5 eV off for Schottky and Frenkel pairs, nearly all in halides, and a like calculation of neutral oxygen vacancies was 0.8 eV off."}}, "run_times": {"this_property": ["Our DFT code, r²SCAN single point (12 atoms, 36 k-points): 10 s on 4 vCPUs (AMD EPYC).", "Our DFT code, r²SCAN single point (12 atoms, 5×5×5 k-mesh): 8 s on 16 vCPUs (AMD EPYC).", "Our DFT code, r²SCAN single point with band energies, 2 runs (12 atoms, 80 k-points): 12 s (bands at 53 k-points) and 18 s (bands at 247 k-points) on 16 vCPUs (AMD EPYC).", "Our DFT code, r²SCAN single point with band energies (12 atoms, 4×4×4 k-mesh, bands at 4 k-points): 14 s on 4 vCPUs (AMD EPYC).", "Our DFT code, HSE06 single point with band energies (12 atoms, 4×4×4 k-mesh, bands at 4 k-points): 2.6 min on 32 vCPUs (Intel Xeon).", "Our DFT code, r²SCAN DFPT Γ-point phonons, permittivity and Born charges with their ground state (12 atoms, 80 k-points, further k-points of its own for the field's response): 73 s on 16 vCPUs (AMD EPYC).", "pydefect, finite-size charge corrections, 12 runs: 2 to 3 s each on 4 vCPUs (Intel Xeon), summing to 25 s.", "Its runs, timed or not, include those on the perfect crystal, and any on an element, but not those behind its hull of competing phases."]}}